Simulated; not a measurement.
{"series": "The ions of M(NH2)(OEt)2, in the gas", "what_changes": "the central atom, M", "about": "These values are gathered from the members' own records, and the series may have further members that aren't given here. A pair of members is compared in the methods that have both. The methods disagree on it if two put it in opposite orders, each by more than any stated margin, and it's otherwise too close to tell if one is within that margin. Signs are counted likewise. A percentage is null where the mean size is within the margin. Agreement between methods doesn't show that they're right.", "quantities": [{"quantity": "the vertical ionisation energy, in eV", "methods_and_checks": ["Single points in PySCF, in a triple-zeta basis with diffuse functions (quadruple zeta for CCSD(T)), on ωB97X-D3(BJ) structures, with a shared spin–orbit shift and, unless the value is vertical, zero-point energy. A member may never have been made. The check that follows covers only the members that are marked as within it. On 24 measured vertical ionisation energies of transition metals' compounds (d⁰ and d¹⁰ halides and oxides, metallocenes and two carbonyls), ωB97M-V is off by a mean of 0.22 eV (2.3%), which passes the limit of 5% that was set beforehand, as do its trends."], "members": [{"member": "Sc(NH2)(OEt)2", "ωB97M-V": 8.9, "PBE0-D3(BJ)": 8.63, "r²SCAN-D4": 8.29, "B2GP-PLYP-D3(BJ)": 8.81, "CCSD(T)": 8.9}, {"member": "Y(NH2)(OEt)2", "ωB97M-V": 8.73, "PBE0-D3(BJ)": 8.38, "r²SCAN-D4": 8.02, "B2GP-PLYP-D3(BJ)": 8.65, "CCSD(T)": 8.73}, {"member": "La(NH2)(OEt)2", "ωB97M-V": 8.39, "PBE0-D3(BJ)": 8.07, "r²SCAN-D4": 7.73, "B2GP-PLYP-D3(BJ)": 8.32, "CCSD(T)": 8.39}], "agreement": {"margin": 0.05, "all methods": {"on_each_member's_sign": {"agree": 3, "disagree": 0}, "on_each_pair's_order": {"agree": 3, "disagree": 0}}, "PBE0-D3(BJ) against ωB97M-V": {"on_each_member's_sign": {"agree": 3, "disagree": 0}, "on_each_pair's_order": {"agree": 3, "disagree": 0}, "mean_difference": -0.313, "mean_absolute_difference_as_percent_of_the_mean_size": 3.6, "mean_absolute_difference_in_changes_between_members_as_percent_of_their_mean_size": 15.7}, "r²SCAN-D4 against ωB97M-V": {"on_each_member's_sign": {"agree": 3, "disagree": 0}, "on_each_pair's_order": {"agree": 3, "disagree": 0}, "mean_difference": -0.66, "mean_absolute_difference_as_percent_of_the_mean_size": 7.6, "mean_absolute_difference_in_changes_between_members_as_percent_of_their_mean_size": 19.6}, "B2GP-PLYP-D3(BJ) against ωB97M-V": {"on_each_member's_sign": {"agree": 3, "disagree": 0}, "on_each_pair's_order": {"agree": 3, "disagree": 0}, "mean_difference": -0.08, "mean_absolute_difference_as_percent_of_the_mean_size": 0.9, "mean_absolute_difference_in_changes_between_members_as_percent_of_their_mean_size": 3.9}, "CCSD(T) against ωB97M-V": {"on_each_member's_sign": {"agree": 3, "disagree": 0}, "on_each_pair's_order": {"agree": 3, "disagree": 0}, "mean_difference": 0.0, "mean_absolute_difference_as_percent_of_the_mean_size": 0.0, "mean_absolute_difference_in_changes_between_members_as_percent_of_their_mean_size": 0.0}}}, {"quantity": "the adiabatic ionisation energy, in eV", "methods_and_checks": ["Single points in PySCF, in a triple-zeta basis with diffuse functions (quadruple zeta for CCSD(T)), on ωB97X-D3(BJ) structures, with a shared spin–orbit shift and, unless the value is vertical, zero-point energy. A member may never have been made. Each ion has the lowest form that any start reached. Other isomers weren't searched for, and may lie lower. The check that follows covers only the members that are marked as within it. On 23 measured adiabatic ionisation energies of transition metals' compounds (small oxides, carbonyls, Cp compounds and three monofluorides), ωB97M-V is off by a mean of 0.22 eV (2.9%), which passes the limit of 5% that was set beforehand, as do its trends."], "members": [{"member": "Sc(NH2)(OEt)2", "ωB97M-V": 8.22, "PBE0-D3(BJ)": 8.08, "r²SCAN-D4": 7.98, "B2GP-PLYP-D3(BJ)": 8.15, "CCSD(T)": 8.23}, {"member": "Y(NH2)(OEt)2", "ωB97M-V": 7.98, "PBE0-D3(BJ)": 7.82, "r²SCAN-D4": 7.7, "B2GP-PLYP-D3(BJ)": 7.9, "CCSD(T)": 7.98}, {"member": "La(NH2)(OEt)2", "ωB97M-V": 7.48, "PBE0-D3(BJ)": 7.35, "r²SCAN-D4": 7.24, "B2GP-PLYP-D3(BJ)": 7.4, "CCSD(T)": 7.44}], "agreement": {"margin": 0.05, "all methods": {"on_each_member's_sign": {"agree": 3, "disagree": 0}, "on_each_pair's_order": {"agree": 3, "disagree": 0}}, "PBE0-D3(BJ) against ωB97M-V": {"on_each_member's_sign": {"agree": 3, "disagree": 0}, "on_each_pair's_order": {"agree": 3, "disagree": 0}, "mean_difference": -0.143, "mean_absolute_difference_as_percent_of_the_mean_size": 1.8, "mean_absolute_difference_in_changes_between_members_as_percent_of_their_mean_size": 4.1}, "r²SCAN-D4 against ωB97M-V": {"on_each_member's_sign": {"agree": 3, "disagree": 0}, "on_each_pair's_order": {"agree": 3, "disagree": 0}, "mean_difference": -0.253, "mean_absolute_difference_as_percent_of_the_mean_size": 3.2, "mean_absolute_difference_in_changes_between_members_as_percent_of_their_mean_size": 5.4}, "B2GP-PLYP-D3(BJ) against ωB97M-V": {"on_each_member's_sign": {"agree": 3, "disagree": 0}, "on_each_pair's_order": {"agree": 3, "disagree": 0}, "mean_difference": -0.0767, "mean_absolute_difference_as_percent_of_the_mean_size": 1.0, "mean_absolute_difference_in_changes_between_members_as_percent_of_their_mean_size": 1.4}, "CCSD(T) against ωB97M-V": {"on_each_member's_sign": {"agree": 3, "disagree": 0}, "on_each_pair's_order": {"agree": 3, "disagree": 0}, "mean_difference": -0.01, "mean_absolute_difference_as_percent_of_the_mean_size": 0.2, "mean_absolute_difference_in_changes_between_members_as_percent_of_their_mean_size": 6.8}}}, {"quantity": "the adiabatic electron affinity, in eV", "methods_and_checks": ["Single points in PySCF, in a triple-zeta basis with diffuse functions (quadruple zeta for CCSD(T)), on ωB97X-D3(BJ) structures, with a shared spin–orbit shift and, unless the value is vertical, zero-point energy. A member may never have been made. Each ion has the lowest form that any start reached. Other isomers weren't searched for, and may lie lower. The check that follows covers only the members that are marked as within it. On 36 measured adiabatic electron affinities of transition metals' compounds (mostly oxides and carbonyls, with only two halides), ωB97M-V is off by a mean of 0.20 eV (9.8%), which passes the limit of 12% that was set beforehand, as do its trends."], "members": [{"member": "Sc(NH2)(OEt)2", "ωB97M-V": 0.12, "PBE0-D3(BJ)": 0.28, "r²SCAN-D4": 0.33, "B2GP-PLYP-D3(BJ)": 0.19, "CCSD(T)": 0.26}, {"member": "Y(NH2)(OEt)2", "ωB97M-V": 0.28, "PBE0-D3(BJ)": 0.46, "r²SCAN-D4": 0.5, "B2GP-PLYP-D3(BJ)": 0.38, "CCSD(T)": 0.45}, {"member": "La(NH2)(OEt)2", "ωB97M-V": 0.28, "PBE0-D3(BJ)": 0.44, "r²SCAN-D4": 0.45, "B2GP-PLYP-D3(BJ)": 0.39}], "agreement": {"margin": 0.05, "all methods": {"on_each_member's_sign": {"agree": 3, "disagree": 0}, "on_each_pair's_order": {"agree": 2, "disagree": 0, "too_close_to_tell": 1}}, "PBE0-D3(BJ) against ωB97M-V": {"on_each_member's_sign": {"agree": 3, "disagree": 0}, "on_each_pair's_order": {"agree": 2, "disagree": 0, "too_close_to_tell": 1}, "mean_difference": 0.167, "mean_absolute_difference_as_percent_of_the_mean_size": 73.5, "mean_absolute_difference_in_changes_between_members_as_percent_of_their_mean_size": 12.5}, "r²SCAN-D4 against ωB97M-V": {"on_each_member's_sign": {"agree": 3, "disagree": 0}, "on_each_pair's_order": {"agree": 2, "disagree": 0, "too_close_to_tell": 1}, "mean_difference": 0.2, "mean_absolute_difference_as_percent_of_the_mean_size": 88.2, "mean_absolute_difference_in_changes_between_members_as_percent_of_their_mean_size": 31.2}, "B2GP-PLYP-D3(BJ) against ωB97M-V": {"on_each_member's_sign": {"agree": 3, "disagree": 0}, "on_each_pair's_order": {"agree": 2, "disagree": 0, "too_close_to_tell": 1}, "mean_difference": 0.0933, "mean_absolute_difference_as_percent_of_the_mean_size": 41.2, "mean_absolute_difference_in_changes_between_members_as_percent_of_their_mean_size": 25.0}, "CCSD(T) against ωB97M-V": {"on_each_member's_sign": {"agree": 2, "disagree": 0}, "on_each_pair's_order": {"agree": 1, "disagree": 0}, "mean_difference": 0.155, "mean_absolute_difference_as_percent_of_the_mean_size": 77.5, "mean_absolute_difference_in_changes_between_members_as_percent_of_their_mean_size": 18.7}}}, {"quantity": "the peak of the total cross section for ionisation by electrons, in Å²", "methods_and_checks": ["The binary-encounter-Bethe (BEB) model, on PySCF's Hartree–Fock orbitals with its threshold moved to DFT's ionisation energy, or on G₀W₀'s levels from ωB97X-D3(BJ). Both have core potentials beyond Ne. On 1 measured peak cross section of a transition metal's compound, BEB on Hartree–Fock's levels is off by 0.30 Å² (2.0%), but that is too few to judge."], "members": [{"member": "Sc(NH2)(OEt)2", "BEB on Hartree–Fock's levels": 19.7, "BEB on G₀W₀'s levels": 22.6}, {"member": "Y(NH2)(OEt)2", "BEB on Hartree–Fock's levels": 20.7, "BEB on G₀W₀'s levels": 23.7}, {"member": "La(NH2)(OEt)2", "BEB on Hartree–Fock's levels": 22.0, "BEB on G₀W₀'s levels": 25.3}], "agreement": {"BEB on G₀W₀'s levels against BEB on Hartree–Fock's levels": {"on_each_member's_sign": {"agree": 3, "disagree": 0}, "on_each_pair's_order": {"agree": 3, "disagree": 0}, "mean_difference": 3.07, "mean_absolute_difference_as_percent_of_the_mean_size": 14.7, "mean_absolute_difference_in_changes_between_members_as_percent_of_their_mean_size": 17.4}}}, {"quantity": "the mean static electronic polarisability, in Å³", "methods_and_checks": ["ωB97M-V without its VV10 term, in PySCF, with all electrons in x2c-TZVPPall and diffuse functions. The polarisability is the electronic part alone, from the dipole in small static fields. The check that follows covers only the members that are marked as within it. On 16 measured polarisabilities (of hydrides, halides, three metallocenes and OsO4), ωB97M-V is off by a mean of 0.31 Å³ (3.6%), which passes the limit of 6% that was set beforehand, as do its trends."], "members": [{"member": "Sc(NH2)(OEt)2", "ωB97M-V": 15.8}, {"member": "Y(NH2)(OEt)2", "ωB97M-V": 16.4}, {"member": "La(NH2)(OEt)2", "ωB97M-V": 17.4}]}]}